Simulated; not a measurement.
{"material": "amorphous SiO₂/largely crystalline HfO₂ with an oxide layer of 50% Ta and 50% W, at 3.6×10¹⁴ cations/cm²", "family": "thinner and thicker dipole layers between amorphous silica and largely crystalline hafnia", "design": {"dopant": "W", "codopant": "Ta", "share": 50, "cations": 4}, "added_cations_1e14_per_cm2": {"Ta": 1.81, "W": 1.81}, "method": "Learned potentials made this structure. NEP89 quenched the two films, and PET-MAD relaxed them, and then, with every mass set to 25 u, melted the middle of the stack at 5000 K, held it at 3200 K for 4.5 ps, cooled it to 1400 K in 9 ps and then to 100 K, and relaxed it. r²SCAN at 500 eV (PAW, Γ point, dipole correction) then relaxed it for up to 12 steps, towards 0.12 eV/Å. Atoms tagged 0 stayed where the potentials put them, and those tagged 2 moved as one body. The undoped stacks' and crystalline oxides' values were calculated beforehand in the DFT code, with the same PAW files. A threshold shift is the vacuum step of a blank, which is the same stack with a layer of HfO₂, less this stack's. The blank's layer has as many cations as this one. What HSE06 adds to the blank is taken from a blank with eight. No cell was tested for whether bonds still join the silica to the hafnia.", "check_against_measurements": "At this dose the method failed its check. With La, Al and Y, mean shifts from the blank were 0.165 V off, where predicting no shift gives 0.166, though the three came out in the measured order. From the stack with no layer, which wasn't the check's zero, they were 0.05 V off. The measured values were interpolated or scaled from other doses, and the other elements and quantities are unchecked at this one. Measured with Ta alone, in other stacks: about +0.1 V from a cap of unknown dose (Sato et al., VLSI Symposium 2008). No measured shift was compared for W.", "limits": "There is no silicon channel, gate metal or fixed charge, and the layer was put at the interface by hand. The potentials have no explicit long-range electrostatics. PET-MAD's energies favour large dipoles more than r²SCAN's do, so it probably exaggerates differences between layers. The slab's free faces can set its gap. The melt's height is fixed by an assumed volume for each oxide, which the added thickness mostly repeats.", "note": "This is one small glass. Its step scatters from glass to glass by 0.6 to 1.2 V, depending on the layer, so only the mean of many is a prediction. A state's shares are as the DFT code divides it among the atoms, and another division would give other shares.", "zero_of_the_shifts": "The blank only adds HfO₂ to HfO₂, which should shift nothing, yet its vacuum step lies 0.21 ± 0.05 V from that of the stack with no layer, for an unknown cause. So the zero of these shifts is unsure by about that much, and those from the blank were mostly more negative than the measured ones. This layer's mean shift is negative from the blank and positive from the stack with no layer, so the calculation doesn't show which way it moves a threshold.", "threshold_shift_of_all_cells_V": {"mean": -0.165, "standard_error": 0.078, "cells": 126, "mean_from_the_stack_with_no_layer": 0.047}, "r2SCAN": {"vacuum_step_hafnia_less_silica_eV": -2.955, "slab_gap_eV": 0.466, "highest_filled_state_shares": {"O": 0.92, "Si": 0.08, "Hf": 0.0, "Ta": 0.0, "W": 0.0}, "lowest_empty_state_shares": {"O": 0.38, "Si": 0.02, "Hf": 0.02, "Ta": 0.03, "W": 0.54}, "threshold_shift_V": 1.359, "largest_force_left_eV_per_angstrom": 0.081, "dopants": {"Ta": {"effective_coordination_number": 5.55, "oxygen_bond_angstrom": 1.981, "share_of_its_oxygens_on_Si": 0.0, "share_of_its_oxygens_on_Hf": 0.91}, "W": {"effective_coordination_number": 4.94, "oxygen_bond_angstrom": 1.858, "share_of_its_oxygens_on_Si": 0.4, "share_of_its_oxygens_on_Hf": 0.5}}, "Si_O_Si_bridges": 43, "oxygens_on_one_Si": 11, "O_O_bonds": 0}, "structure_from_the_learned_potentials": {"cell_angstrom": [10.5, 10.5, 28.0], "elements": "O O Si O O O O O O Si Si O Si Si Si O O O Si O O O Si O O O Si Si O O Si O O O Si O Si O O Si O O O O O Si O Si O Si Si O O Si Si Si O O O O O Si O O O O Si Si O O O O Hf O O Hf Hf O O Hf O O O Hf O O O O O O O O O Hf O O O Hf Hf O O Hf O Hf O O Hf O Hf O Hf O O O Hf O Hf Hf O O O O O Hf Hf O Hf Hf Hf Hf O O O O O O Hf O O O O Hf O O O Ta O Ta O O O O W O W O O O O", "tags": "011110111000001011111011111000010110111000100010011000110110111011010101211221211111222112112222112221111222212121111222221121121111112211222222111111111111111", "positions_angstrom": [[4.499, 5.243, 7.862], [1.65, 2.418, 9.743], [6.214, 0.827, 11.176], [7.753, 10.283, 14.489], [4.305, 8.194, 11.751], [5.368, 9.921, 7.692], [5.642, 2.555, 11.736], [1.026, 8.773, 8.352], [9.842, 3.488, 9.212], [0.792, 3.009, 8.513], [7.914, 2.068, 6.238], [8.447, 5.785, 8.371], [2.76, 0.124, 5.498], [0.438, 2.083, 5.728], [8.935, 4.772, 9.63], [2.792, 8.955, 5.084], [7.729, 1.488, 11.419], [0.496, 7.952, 10.935], [9.02, 1.266, 12.307], [9.672, 5.624, 10.822], [9.418, 9.655, 9.699], [0.823, 3.657, 5.343], [4.118, 7.96, 10.193], [5.786, 1.249, 9.659], [1.282, 10.398, 10.561], [8.416, 7.847, 11.46], [2.927, 8.379, 15.186], [3.788, 9.513, 7.885], [1.086, 4.467, 7.794], [6.609, 2.054, 5.233], [2.963, 7.455, 5.915], [5.453, 7.209, 9.518], [4.731, 3.863, 5.608], [9.043, 10.071, 12.309], [4.539, 5.846, 9.331], [4.02, 1.155, 5.079], [1.311, 1.424, 10.994], [7.579, 4.124, 10.287], [5.697, 4.235, 15.294], [8.201, 5.135, 6.914], [9.337, 1.757, 5.485], [6.716, 5.608, 6.346], [1.984, 7.072, 14.876], [8.079, 3.522, 6.942], [2.84, 0.066, 7.117], [6.01, 0.874, 8.108], [4.993, 4.634, 10.304], [5.057, 2.26, 5.766], [9.622, 5.495, 6.144], [2.474, 2.588, 13.537], [8.372, 9.371, 10.839], [3.342, 8.028, 7.392], [1.396, 0.926, 5.038], [5.08, 5.308, 6.333], [5.029, 9.054, 12.893], [6.208, 3.957, 11.069], [7.493, 1.018, 7.429], [3.961, 8.972, 14.096], [1.144, 3.526, 13.722], [1.676, 6.366, 5.932], [3.205, 6.59, 9.936], [9.879, 7.024, 11.6], [2.385, 1.729, 12.181], [4.261, 6.503, 5.535], [3.688, 9.358, 9.513], [10.357, 1.819, 11.641], [0.707, 5.04, 6.282], [0.528, 9.157, 9.754], [0.707, 1.94, 7.31], [2.881, 1.85, 14.886], [5.08, 1.998, 7.378], [6.867, 9.794, 10.668], [9.047, 4.722, 21.424], [5.442, 10.21, 19.195], [8.813, 2.393, 18.627], [3.796, 2.135, 22.529], [7.296, 2.136, 22.531], [8.752, 2.144, 13.685], [5.545, 6.084, 22.904], [3.815, 8.92, 18.335], [2.388, 10.124, 19.376], [7.401, 8.124, 17.499], [7.382, 5.107, 17.4], [0.111, 6.757, 15.391], [0.292, 8.858, 21.148], [9.048, 3.28, 22.953], [3.795, 8.858, 21.144], [8.467, 2.888, 15.928], [5.397, 2.382, 19.006], [3.8, 6.136, 20.945], [5.179, 7.426, 18.82], [0.247, 7.964, 17.245], [7.29, 8.856, 21.146], [9.04, 9.97, 21.431], [7.294, 6.138, 20.945], [9.041, 0.836, 22.903], [0.136, 5.554, 17.151], [0.487, 6.572, 18.866], [5.543, 9.974, 21.434], [7.3, 3.607, 21.137], [2.045, 3.277, 22.947], [10.474, 1.291, 18.898], [1.934, 5.032, 19.358], [5.709, 3.832, 17.51], [7.91, 0.143, 17.023], [0.296, 6.138, 20.944], [5.548, 4.724, 21.422], [5.544, 0.839, 22.91], [0.292, 7.381, 22.534], [8.923, 10.242, 19.263], [3.794, 7.382, 22.534], [1.827, 9.55, 15.388], [9.04, 8.526, 22.958], [3.941, 4.546, 17.356], [9.216, 4.156, 17.517], [9.134, 7.607, 19.092], [7.148, 6.638, 18.834], [0.294, 2.134, 22.527], [2.043, 6.082, 22.9], [3.798, 3.606, 21.135], [2.044, 0.835, 22.9], [0.292, 0.887, 20.944], [5.646, 4.999, 19.286], [7.004, 0.978, 18.726], [7.29, 7.382, 22.535], [6.048, 1.881, 14.244], [1.756, 0.772, 16.187], [2.043, 9.969, 21.428], [8.278, 8.555, 13.682], [3.707, 5.862, 18.842], [2.418, 7.461, 18.787], [9.819, 4.848, 14.941], [3.538, 0.346, 17.271], [0.086, 0.124, 17.333], [3.801, 0.887, 20.946], [2.043, 8.525, 22.956], [3.546, 1.388, 18.964], [1.769, 2.126, 18.56], [7.291, 0.888, 20.947], [0.296, 3.607, 21.133], [5.541, 8.528, 22.962], [2.047, 4.721, 21.422], [9.044, 6.084, 22.902], [5.546, 3.282, 22.948], [6.388, 4.666, 12.617], [7.488, 1.3, 15.485], [5.297, 0.096, 12.361], [9.102, 8.938, 17.587], [9.89, 7.064, 13.253], [0.322, 2.955, 16.56], [3.707, 3.701, 13.344], [6.388, 8.285, 13.376], [10.202, 2.998, 14.831], [6.254, 1.892, 16.863], [5.465, 3.502, 13.716], [9.221, 5.029, 19.303], [3.778, 8.136, 16.538], [9.092, 8.173, 15.488], [0.318, 1.265, 14.73]]}, "structure_after_r2SCAN": {"cell_angstrom": [10.5, 10.5, 28.0], "elements": "O O Si O O O O O O Si Si O Si Si Si O O O Si O O O Si O O O Si Si O O Si O O O Si O Si O O Si O O O O O Si O Si O Si Si O O Si Si Si O O O O O Si O O O O Si Si O O O O Hf O O Hf Hf O O Hf O O O Hf O O O O O O O O O Hf O O O Hf Hf O O Hf O Hf O O Hf O Hf O Hf O O O Hf O Hf Hf O O O O O Hf Hf O Hf Hf Hf Hf O O O O O O Hf O O O O Hf O O O Ta O Ta O O O O W O W O O O O", "tags": "011110111000001011111011111000010110111000100010011000110110111011010101211221211111222112112222112221111222212121111222221121121111112211222222111111111111111", "positions_angstrom": [[4.499, 5.243, 7.862], [1.673, 2.422, 9.73], [6.261, 0.848, 11.165], [7.868, 10.356, 14.508], [4.405, 8.189, 11.749], [5.368, 9.921, 7.692], [5.677, 2.592, 11.743], [1.122, 8.77, 8.407], [9.858, 3.497, 9.234], [0.792, 3.009, 8.513], [7.914, 2.068, 6.238], [8.447, 5.785, 8.371], [2.76, 0.124, 5.498], [0.438, 2.083, 5.728], [8.95, 4.787, 9.623], [2.792, 8.955, 5.084], [7.763, 1.535, 11.418], [0.532, 7.97, 10.986], [9.062, 1.316, 12.284], [9.661, 5.649, 10.834], [9.49, 9.671, 9.719], [0.823, 3.657, 5.343], [4.165, 7.97, 10.19], [5.811, 1.262, 9.66], [1.326, 10.406, 10.631], [8.461, 7.892, 11.511], [2.991, 8.502, 15.195], [3.788, 9.513, 7.885], [1.086, 4.467, 7.794], [6.609, 2.054, 5.233], [2.963, 7.455, 5.915], [5.483, 7.211, 9.497], [4.731, 3.863, 5.608], [9.093, 10.127, 12.316], [4.555, 5.858, 9.324], [4.02, 1.155, 5.079], [1.356, 1.445, 10.993], [7.601, 4.131, 10.279], [5.74, 4.315, 15.262], [8.201, 5.135, 6.914], [9.337, 1.757, 5.485], [6.716, 5.608, 6.346], [2.035, 7.202, 14.897], [8.079, 3.522, 6.942], [2.84, 0.066, 7.117], [6.01, 0.874, 8.108], [5.011, 4.658, 10.312], [5.057, 2.26, 5.766], [9.622, 5.495, 6.144], [2.514, 2.681, 13.507], [8.44, 9.403, 10.848], [3.342, 8.028, 7.392], [1.396, 0.926, 5.038], [5.08, 5.308, 6.333], [5.075, 9.097, 12.879], [6.233, 3.985, 11.056], [7.493, 1.018, 7.429], [3.988, 9.064, 14.066], [1.166, 3.606, 13.695], [1.676, 6.366, 5.932], [3.239, 6.609, 9.957], [9.913, 7.037, 11.62], [2.424, 1.79, 12.181], [4.261, 6.503, 5.535], [3.73, 9.366, 9.524], [10.405, 1.865, 11.642], [0.707, 5.04, 6.282], [0.604, 9.161, 9.779], [0.707, 1.94, 7.31], [2.922, 1.984, 14.887], [5.08, 1.998, 7.378], [6.935, 9.824, 10.686], [9.136, 4.876, 21.402], [5.521, 10.374, 19.196], [8.894, 2.526, 18.604], [3.884, 2.29, 22.508], [7.384, 2.291, 22.51], [8.804, 2.197, 13.674], [5.634, 6.239, 22.883], [3.919, 9.049, 18.3], [2.5, 10.254, 19.358], [7.482, 8.212, 17.461], [7.471, 5.228, 17.356], [0.17, 6.836, 15.372], [0.38, 9.013, 21.126], [9.137, 3.434, 22.932], [3.884, 9.012, 21.123], [8.532, 2.938, 15.921], [5.501, 2.536, 19.004], [3.888, 6.291, 20.924], [5.275, 7.569, 18.816], [0.324, 8.088, 17.244], [7.379, 9.011, 21.125], [9.129, 10.125, 21.409], [7.382, 6.292, 20.924], [9.13, 0.991, 22.882], [0.258, 5.66, 17.149], [0.574, 6.705, 18.841], [5.632, 10.129, 21.412], [7.389, 3.762, 21.116], [2.133, 3.432, 22.926], [10.545, 1.408, 18.853], [2.035, 5.167, 19.346], [5.799, 3.969, 17.468], [7.954, 0.252, 17.03], [0.385, 6.293, 20.923], [5.637, 4.879, 21.401], [5.633, 0.994, 22.889], [0.381, 7.536, 22.512], [9.022, 10.381, 19.255], [3.883, 7.537, 22.512], [1.937, 9.696, 15.47], [9.128, 8.68, 22.937], [4.026, 4.661, 17.348], [9.305, 4.283, 17.455], [9.212, 7.755, 19.095], [7.252, 6.751, 18.798], [0.383, 2.289, 22.506], [2.132, 6.237, 22.879], [3.887, 3.761, 21.114], [2.133, 0.99, 22.879], [0.38, 1.042, 20.923], [5.74, 5.144, 19.257], [7.095, 1.139, 18.705], [7.379, 7.536, 22.513], [6.066, 1.936, 14.246], [1.859, 0.936, 16.24], [2.132, 10.124, 21.407], [8.323, 8.62, 13.688], [3.8, 6.003, 18.813], [2.504, 7.594, 18.743], [9.847, 4.902, 15.016], [3.678, 0.464, 17.251], [0.142, 0.231, 17.311], [3.89, 1.042, 20.925], [2.132, 8.68, 22.935], [3.679, 1.51, 18.934], [1.878, 2.167, 18.436], [7.38, 1.042, 20.926], [0.385, 3.762, 21.112], [5.63, 8.683, 22.941], [2.136, 4.876, 21.401], [9.133, 6.239, 22.881], [5.635, 3.436, 22.927], [6.439, 4.708, 12.602], [7.522, 1.386, 15.454], [5.344, 0.132, 12.349], [9.178, 9.047, 17.569], [9.937, 7.072, 13.282], [0.384, 3.018, 16.554], [3.744, 3.79, 13.308], [6.433, 8.365, 13.426], [10.254, 3.041, 14.806], [6.318, 2.018, 16.863], [5.499, 3.561, 13.689], [9.298, 5.172, 19.26], [3.886, 8.231, 16.521], [9.169, 8.244, 15.493], [0.393, 1.337, 14.74]]}, "run_times": ["melt and quench of 2 cells with the learned potential PET-MAD, 64 runs (159 atoms): 2,509 to 5,052 s each on 4 vCPUs (AMD EPYC, Intel Xeon).", "r²SCAN relaxation, 128 runs (159 atoms): 104 to 680 s each on 16 vCPUs (AMD EPYC, Intel Xeon).", "HSE06 single point, 4 runs (159 atoms): 399 to 726 s each on 16 vCPUs (AMD EPYC)."]}